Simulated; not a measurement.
{"series": "the step X–H + H on an anion → bare X + H₂, in a cell of charge +1 (X is the site's own atom), at the dangling bonds in a stack of HfO₂/SiO₂ on Si(001)", "what_changes": "the site", "about": "These values are gathered from the members' own records, and the series may have further members that aren't given here. A pair of members is compared in the methods that have both. The methods disagree on it if two put it in opposite orders, each by more than any stated margin, and it's otherwise too close to tell if one is within that margin. Signs are counted likewise. A percentage is null where the mean size is within the margin. Agreement between methods doesn't show that they're right.", "quantities": [{"quantity": "the barrier from the start, in eV", "methods_and_checks": ["Plane-wave PAW DFT, with waves that fade out about a cutoff of 510 eV and end at 561, the one k-point (¼, ¼, ¼) and 0.01 eV of Gaussian smearing. A learned potential proposed each route, and r²SCAN and HSE06 each relaxed its ends and its elastic band, unless a member's note says otherwise. The other hybrids are single points on HSE06's path, and the other functionals on r²SCAN's. Each member has its own lowest route, so the partner atoms can differ, as well as what the series changes. A route has a start and an end. Each is this route's own local minimum, with the reactants or the products side by side, and their lowest form can lie well under it. A site alone was relaxed once from the clean stack's structure, with no search for lower forms. Against 10 measured activation energies of H₂'s reaction with dangling bonds and of the H's loss, with zero-point terms, HSE06 was 0.35 eV off on average (16% of their size). That missed our marks, but beat predicting no change between like cases. The others' mean misses were: HISS 0.36 eV (17%), r²SCAN 0.39 eV (18%). At the Si and Ge of a channel, its barriers counted from H₂ in the gas were on average 0.33 eV too low (21%), and its energies to free an H atom 0.48 eV too high (18%). Some of the measured barriers count from H₂ dissolved in the oxide, which could move that first error by 0.1 eV (6%) either way. Those are all in Si, SiGe, SiC or SiO₂, and no other material's, passivant's or step's energy was checked. For HfO₂/SiO₂ on Si(001), the HSE06 barrier for holes from Si into amorphous SiO₂, as a mean over its interfaces, is 0.61 eV (14%) under the median of 4 laboratories' measurements. For HfO₂/SiO₂ on Si(001), the HSE06 barrier for holes from amorphous HfO₂ into amorphous SiO₂, as a mean over its interfaces, is 0.54 eV (53%) under the median of 2 laboratories' measurements. For HfO₂/SiO₂ on Si(001), the HSE06 barrier for electrons from the valence edge of Si into amorphous SiO₂, as a mean over its interfaces, is 0.63 eV (15%) under the median of 2 laboratories' measurements. "], "members": [{"member": "a dangling bond on Si, backed by three Si, at H104, 0.4 Å into the Si from interface 1, the upper (001) face of Si under SiO₂", "note": "In r²SCAN another route's start, with the reactants placed otherwise, lies 0.27 eV under this one's, so the barrier from there is that much higher. In r²SCAN another route's end, with the products placed otherwise, lies 0.19 eV under this one's, so the barrier from there is that much higher.", "HSE06": 1.17, "HISS": 1.32, "r²SCAN": 1.01}, {"member": "a dangling bond on Si, backed by two Si and one O, at H102, 0.6 Å into the Si from interface 1, the upper (001) face of Si under SiO₂", "HSE06": 0.29, "HISS": 0.35, "r²SCAN": 0.21}, {"member": "a dangling bond on Si, backed by two Si and one O, at H114, 0.5 Å into the Si from interface 4, the lower (001) face of Si under SiO₂", "note": "In r²SCAN another route's start, with the reactants placed otherwise, lies 0.34 eV under this one's, so the barrier from there is that much higher.", "HSE06": 0.9, "HISS": 1.06, "r²SCAN": 0.75}], "agreement": {"margin": 0.05, "all methods": {"on_each_member's_sign": {"agree": 3, "disagree": 0}, "on_each_pair's_order": {"agree": 3, "disagree": 0}}, "HISS against HSE06": {"on_each_member's_sign": {"agree": 3, "disagree": 0}, "on_each_pair's_order": {"agree": 3, "disagree": 0}, "mean_difference": 0.123, "mean_absolute_difference_as_percent_of_the_mean_size": 15.7, "mean_absolute_difference_in_changes_between_members_as_percent_of_their_mean_size": 11.4}, "r²SCAN against HSE06": {"on_each_member's_sign": {"agree": 3, "disagree": 0}, "on_each_pair's_order": {"agree": 3, "disagree": 0}, "mean_difference": -0.13, "mean_absolute_difference_as_percent_of_the_mean_size": 16.5, "mean_absolute_difference_in_changes_between_members_as_percent_of_their_mean_size": 9.1}}}, {"quantity": "the reverse barrier, in eV", "methods_and_checks": ["Plane-wave PAW DFT, with waves that fade out about a cutoff of 510 eV and end at 561, the one k-point (¼, ¼, ¼) and 0.01 eV of Gaussian smearing. A learned potential proposed each route, and r²SCAN and HSE06 each relaxed its ends and its elastic band, unless a member's note says otherwise. The other hybrids are single points on HSE06's path, and the other functionals on r²SCAN's. Each member has its own lowest route, so the partner atoms can differ, as well as what the series changes. A route has a start and an end. Each is this route's own local minimum, with the reactants or the products side by side, and their lowest form can lie well under it. A site alone was relaxed once from the clean stack's structure, with no search for lower forms. Against 10 measured activation energies of H₂'s reaction with dangling bonds and of the H's loss, with zero-point terms, HSE06 was 0.35 eV off on average (16% of their size). That missed our marks, but beat predicting no change between like cases. The others' mean misses were: HISS 0.36 eV (17%), r²SCAN 0.39 eV (18%). At the Si and Ge of a channel, its barriers counted from H₂ in the gas were on average 0.33 eV too low (21%), and its energies to free an H atom 0.48 eV too high (18%). Some of the measured barriers count from H₂ dissolved in the oxide, which could move that first error by 0.1 eV (6%) either way. Those are all in Si, SiGe, SiC or SiO₂, and no other material's, passivant's or step's energy was checked. For HfO₂/SiO₂ on Si(001), the HSE06 barrier for holes from Si into amorphous SiO₂, as a mean over its interfaces, is 0.61 eV (14%) under the median of 4 laboratories' measurements. For HfO₂/SiO₂ on Si(001), the HSE06 barrier for holes from amorphous HfO₂ into amorphous SiO₂, as a mean over its interfaces, is 0.54 eV (53%) under the median of 2 laboratories' measurements. For HfO₂/SiO₂ on Si(001), the HSE06 barrier for electrons from the valence edge of Si into amorphous SiO₂, as a mean over its interfaces, is 0.63 eV (15%) under the median of 2 laboratories' measurements. "], "members": [{"member": "a dangling bond on Si, backed by three Si, at H104, 0.4 Å into the Si from interface 1, the upper (001) face of Si under SiO₂", "note": "In r²SCAN another route's start, with the reactants placed otherwise, lies 0.27 eV under this one's, so the barrier from there is that much higher. In r²SCAN another route's end, with the products placed otherwise, lies 0.19 eV under this one's, so the barrier from there is that much higher.", "HSE06": 0.79, "HISS": 0.88, "r²SCAN": 0.84}, {"member": "a dangling bond on Si, backed by two Si and one O, at H102, 0.6 Å into the Si from interface 1, the upper (001) face of Si under SiO₂", "HSE06": 0.19, "HISS": 0.19, "r²SCAN": 0.24}, {"member": "a dangling bond on Si, backed by two Si and one O, at H114, 0.5 Å into the Si from interface 4, the lower (001) face of Si under SiO₂", "note": "In r²SCAN another route's start, with the reactants placed otherwise, lies 0.34 eV under this one's, so the barrier from there is that much higher.", "HSE06": 0.58, "HISS": 0.68, "r²SCAN": 0.6}], "agreement": {"margin": 0.05, "all methods": {"on_each_member's_sign": {"agree": 3, "disagree": 0}, "on_each_pair's_order": {"agree": 3, "disagree": 0}}, "HISS against HSE06": {"on_each_member's_sign": {"agree": 3, "disagree": 0}, "on_each_pair's_order": {"agree": 3, "disagree": 0}, "mean_difference": 0.0633, "mean_absolute_difference_as_percent_of_the_mean_size": 12.2, "mean_absolute_difference_in_changes_between_members_as_percent_of_their_mean_size": 16.7}, "r²SCAN against HSE06": {"on_each_member's_sign": {"agree": 3, "disagree": 0}, "on_each_pair's_order": {"agree": 3, "disagree": 0}, "mean_difference": 0.04, "mean_absolute_difference_as_percent_of_the_mean_size": 7.7, "mean_absolute_difference_in_changes_between_members_as_percent_of_their_mean_size": 5.0}}}, {"quantity": "the reaction energy, in eV", "methods_and_checks": ["Plane-wave PAW DFT, with waves that fade out about a cutoff of 510 eV and end at 561, the one k-point (¼, ¼, ¼) and 0.01 eV of Gaussian smearing. A learned potential proposed each route, and r²SCAN and HSE06 each relaxed its ends and its elastic band, unless a member's note says otherwise. The other hybrids are single points on HSE06's path, and the other functionals on r²SCAN's. Each member has its own lowest route, so the partner atoms can differ, as well as what the series changes. A route has a start and an end. Each is this route's own local minimum, with the reactants or the products side by side, and their lowest form can lie well under it. A site alone was relaxed once from the clean stack's structure, with no search for lower forms. Against 10 measured activation energies of H₂'s reaction with dangling bonds and of the H's loss, with zero-point terms, HSE06 was 0.35 eV off on average (16% of their size). That missed our marks, but beat predicting no change between like cases. The others' mean misses were: HISS 0.36 eV (17%), r²SCAN 0.39 eV (18%). At the Si and Ge of a channel, its barriers counted from H₂ in the gas were on average 0.33 eV too low (21%), and its energies to free an H atom 0.48 eV too high (18%). Some of the measured barriers count from H₂ dissolved in the oxide, which could move that first error by 0.1 eV (6%) either way. Those are all in Si, SiGe, SiC or SiO₂, and no other material's, passivant's or step's energy was checked. For HfO₂/SiO₂ on Si(001), the HSE06 barrier for holes from Si into amorphous SiO₂, as a mean over its interfaces, is 0.61 eV (14%) under the median of 4 laboratories' measurements. For HfO₂/SiO₂ on Si(001), the HSE06 barrier for holes from amorphous HfO₂ into amorphous SiO₂, as a mean over its interfaces, is 0.54 eV (53%) under the median of 2 laboratories' measurements. For HfO₂/SiO₂ on Si(001), the HSE06 barrier for electrons from the valence edge of Si into amorphous SiO₂, as a mean over its interfaces, is 0.63 eV (15%) under the median of 2 laboratories' measurements. "], "members": [{"member": "a dangling bond on Si, backed by three Si, at H104, 0.4 Å into the Si from interface 1, the upper (001) face of Si under SiO₂", "note": "In r²SCAN another route's start, with the reactants placed otherwise, lies 0.27 eV under this one's, so the barrier from there is that much higher. In r²SCAN another route's end, with the products placed otherwise, lies 0.19 eV under this one's, so the barrier from there is that much higher.", "HSE06": 0.37, "HISS": 0.44, "r²SCAN": 0.17}, {"member": "a dangling bond on Si, backed by two Si and one O, at H102, 0.6 Å into the Si from interface 1, the upper (001) face of Si under SiO₂", "HSE06": 0.1, "HISS": 0.16, "r²SCAN": -0.03}, {"member": "a dangling bond on Si, backed by two Si and one O, at H114, 0.5 Å into the Si from interface 4, the lower (001) face of Si under SiO₂", "note": "In r²SCAN another route's start, with the reactants placed otherwise, lies 0.34 eV under this one's, so the barrier from there is that much higher.", "HSE06": 0.32, "HISS": 0.37, "r²SCAN": 0.15}], "agreement": {"margin": 0.05, "all methods": {"on_each_member's_sign": {"agree": 2, "disagree": 0, "too_close_to_tell": 1}, "on_each_pair's_order": {"agree": 2, "disagree": 0, "too_close_to_tell": 1}}, "HISS against HSE06": {"on_each_member's_sign": {"agree": 3, "disagree": 0}, "on_each_pair's_order": {"agree": 2, "disagree": 0, "too_close_to_tell": 1}, "mean_difference": 0.06, "mean_absolute_difference_as_percent_of_the_mean_size": 22.8, "mean_absolute_difference_in_changes_between_members_as_percent_of_their_mean_size": 7.4}, "r²SCAN against HSE06": {"on_each_member's_sign": {"agree": 2, "disagree": 0, "too_close_to_tell": 1}, "on_each_pair's_order": {"agree": 2, "disagree": 0, "too_close_to_tell": 1}, "mean_difference": -0.167, "mean_absolute_difference_as_percent_of_the_mean_size": 63.3, "mean_absolute_difference_in_changes_between_members_as_percent_of_their_mean_size": 25.9}}}]}